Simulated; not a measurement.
{"formula": "TeF4", "space_group": "P2_12_12_1", "property": "Raman spectrum", "method": {"name": "harmonic modes at Γ, from force constants by displacements in r²SCAN+rVV10, and Born charges and Raman tensors by perturbation theory in r²SCAN, with Placzek's formula for a powder's areas at 532 nm and 300 K, off resonance", "program": "The DFT code, with our own scripts for the modes, their symmetries and their areas", "known_error": "In our tests on 40 insulators, half of 110 measured Raman lines were met within 1.4%, and nine in ten within 7%; the line of largest area was the one that is measured strongest in 8 of 10 crystals (whose spectra we took from memory), and no efficiency was set against a measured one."}, "notes": ["Strongest means of largest area. Widths aren't calculated, and a narrow line may stand taller.", "Only a few kinds of bond are examined in naming a mode's motion, so it may also stretch others.", "The values leave out spin–orbit coupling.", "The remaining notes are on the crystal's structure and ground state.", "The gap of a halide in r²SCAN+rVV10 is typically 25 to 35% too narrow, by our tests.", "With spin–orbit coupling a gap in r²SCAN+rVV10 is usually too narrow, so it needn't be nearer the real one than the gap without."], "caution": "The crystal's structure or ground state is in some doubt; see the notes after the results.", "structure": {"cell": {"a": 4.894, "b": 6.444, "c": 8.974}, "sites": [["Te", "4a", 0.1484, -0.0064, 0.3707], ["F", "4a", 0.1214, 0.678, 0.252], ["F", "4a", 0.0099, 0.1161, 0.9391], ["F", "4a", 0.1641, 0.974, 0.6913], ["F", "4a", 0.2113, 0.745, 0.926]], "relaxed_in": "r²SCAN+rVV10", "starting_structure": "a measured one from the Crystallography Open Database"}, "values": {"lines_allowed_by_symmetry": 57, "strongest_line_cm-1": 634, "strongest_line_percent_of_area": 35, "strongest_line_efficiency_1e-9_per_cm_per_sr": 220, "total_efficiency_1e-9_per_cm_per_sr": 640, "lines": [{"frequency_cm-1": 43, "symmetry": "A", "area_percent_of_strongest": null, "kinetic_energy_and_motion": "F 50%, Te 50%"}, {"frequency_cm-1": 59, "symmetry": "B1", "area_percent_of_strongest": 1, "kinetic_energy_and_motion": "Te 59%, F 41%"}, {"frequency_cm-1": 61, "symmetry": "A", "area_percent_of_strongest": 19, "kinetic_energy_and_motion": "F 59%, Te 41%"}, {"frequency_cm-1": 65, "symmetry": "A", "area_percent_of_strongest": 7, "kinetic_energy_and_motion": "Te 57%, F 43%"}, {"frequency_cm-1": 69, "symmetry": "B2", "area_percent_of_strongest": 13, "kinetic_energy_and_motion": "F 56%, Te 44%"}, {"frequency_cm-1": 76, "symmetry": "B3", "area_percent_of_strongest": "<1", "kinetic_energy_and_motion": "Te 62%, F 38%"}, {"frequency_cm-1": 79, "symmetry": "B1", "area_percent_of_strongest": 2, "kinetic_energy_and_motion": "F 64%, Te 36%"}, {"frequency_cm-1": 90, "symmetry": "B2", "area_percent_of_strongest": "<1", "kinetic_energy_and_motion": "F 57%, Te 43%"}, {"frequency_cm-1": 91, "symmetry": "B3", "area_percent_of_strongest": 12, "kinetic_energy_and_motion": "F 78%, Te 22%"}, {"frequency_cm-1": 109, "symmetry": "B3", "area_percent_of_strongest": 1, "kinetic_energy_and_motion": "F 91%"}, {"frequency_cm-1": 110, "symmetry": "B2", "area_percent_of_strongest": "<1", "kinetic_energy_and_motion": "F 72%, Te 28%"}, {"frequency_cm-1": 113, "symmetry": "A", "area_percent_of_strongest": 25, "kinetic_energy_and_motion": "F 83%, Te 17%"}, {"frequency_cm-1": 113, "symmetry": "B1", "area_percent_of_strongest": "<1", "kinetic_energy_and_motion": "F 90%"}, {"frequency_cm-1": 127, "symmetry": "A", "area_percent_of_strongest": 1, "kinetic_energy_and_motion": "F 93%"}, {"frequency_cm-1": 130, "symmetry": "B1", "area_percent_of_strongest": 1, "kinetic_energy_and_motion": "F 99%"}, {"frequency_cm-1": 134, "symmetry": "B2", "area_percent_of_strongest": "<1", "kinetic_energy_and_motion": "F 92%"}, {"frequency_cm-1": 148, "symmetry": "A", "area_percent_of_strongest": 6, "kinetic_energy_and_motion": "F 66%, Te 34%"}, {"frequency_cm-1": 153, "symmetry": "B3", "area_percent_of_strongest": "<1", "kinetic_energy_and_motion": "F 99%"}, {"frequency_cm-1": 164, "symmetry": "B1", "area_percent_of_strongest": "<1", "kinetic_energy_and_motion": "F 93%"}, {"frequency_cm-1": 167, "symmetry": "B2", "area_percent_of_strongest": "<1", "kinetic_energy_and_motion": "F 84%, Te 16%"}, {"frequency_cm-1": 168, "symmetry": "B3", "area_percent_of_strongest": "<1", "kinetic_energy_and_motion": "F 92%"}, {"frequency_cm-1": 185, "symmetry": "B3", "area_percent_of_strongest": 1, "kinetic_energy_and_motion": "Te 52%, F 48%"}, {"frequency_cm-1": 191, "symmetry": "B1", "area_percent_of_strongest": "<1", "kinetic_energy_and_motion": "F 54%, Te 46%"}, {"frequency_cm-1": 193, "symmetry": "A", "area_percent_of_strongest": "<1", "kinetic_energy_and_motion": "F 99%"}, {"frequency_cm-1": 212, "symmetry": "B2", "area_percent_of_strongest": "<1", "kinetic_energy_and_motion": "F 88%"}, {"frequency_cm-1": 224, "symmetry": "A", "area_percent_of_strongest": 16, "kinetic_energy_and_motion": "F 70%, Te 30%"}, {"frequency_cm-1": 225, "symmetry": "B2", "area_percent_of_strongest": "<1", "kinetic_energy_and_motion": "F 83%, Te 17%"}, {"frequency_cm-1": 245, "symmetry": "A", "area_percent_of_strongest": 7, "kinetic_energy_and_motion": "F 84%, Te 16%"}, {"frequency_cm-1": 252, "symmetry": "B1", "area_percent_of_strongest": "<1", "kinetic_energy_and_motion": "F 82%, Te 18%"}, {"frequency_cm-1": 255, "symmetry": "B2", "area_percent_of_strongest": 1, "kinetic_energy_and_motion": "F 85%"}, {"frequency_cm-1": 259, "symmetry": "B3", "area_percent_of_strongest": 2, "kinetic_energy_and_motion": "F 89%"}, {"frequency_cm-1": 264, "symmetry": "A", "area_percent_of_strongest": "<1", "kinetic_energy_and_motion": "F 98%"}, {"frequency_cm-1": 277, "symmetry": "B2", "area_percent_of_strongest": "<1", "kinetic_energy_and_motion": "F 91%"}, {"frequency_cm-1": 279, "symmetry": "B3", "area_percent_of_strongest": "<1", "kinetic_energy_and_motion": "F 86%"}, {"frequency_cm-1": 293, "symmetry": "B1", "area_percent_of_strongest": 1, "kinetic_energy_and_motion": "F 85%, Te 15%"}, {"frequency_cm-1": 298, "symmetry": "B3", "area_percent_of_strongest": "<1", "kinetic_energy_and_motion": "F 92%"}, {"frequency_cm-1": 299, "symmetry": "B1", "area_percent_of_strongest": "<1", "kinetic_energy_and_motion": "F 98%"}, {"frequency_cm-1": 307, "symmetry": "A", "area_percent_of_strongest": 4, "kinetic_energy_and_motion": "F 90%"}, {"frequency_cm-1": 314, "symmetry": "B2", "area_percent_of_strongest": "<1", "kinetic_energy_and_motion": "F 90%"}, {"frequency_cm-1": 321, "symmetry": "B1", "area_percent_of_strongest": "<1", "kinetic_energy_and_motion": "F 93%"}, {"frequency_cm-1": 324, "symmetry": "B3", "area_percent_of_strongest": "<1", "kinetic_energy_and_motion": "F 95%"}, {"frequency_cm-1": 362, "symmetry": "B2", "area_percent_of_strongest": "<1", "kinetic_energy_and_motion": "F 99%"}, {"frequency_cm-1": 369, "symmetry": "A", "area_percent_of_strongest": 2, "kinetic_energy_and_motion": "F 99%"}, {"frequency_cm-1": 383, "symmetry": "B1", "area_percent_of_strongest": "<1", "kinetic_energy_and_motion": "F 94%; stretches Te–F"}, {"frequency_cm-1": 402, "symmetry": "B3", "area_percent_of_strongest": "<1", "kinetic_energy_and_motion": "F 95%; stretches Te–F"}, {"frequency_cm-1": 545, "symmetry": "A", "area_percent_of_strongest": 20, "kinetic_energy_and_motion": "F 90%; stretches Te–F"}, {"frequency_cm-1": 546, "symmetry": "B2", "area_percent_of_strongest": 3, "kinetic_energy_and_motion": "F 91%; stretches Te–F"}, {"frequency_cm-1": 546, "symmetry": "B1", "area_percent_of_strongest": 9, "kinetic_energy_and_motion": "F 91%; stretches Te–F"}, {"frequency_cm-1": 557, "symmetry": "B3", "area_percent_of_strongest": 1, "kinetic_energy_and_motion": "F 88%; stretches Te–F"}, {"frequency_cm-1": 596, "symmetry": "A", "area_percent_of_strongest": 11, "kinetic_energy_and_motion": "F 89%; stretches Te–F"}, {"frequency_cm-1": 597, "symmetry": "B2", "area_percent_of_strongest": 4, "kinetic_energy_and_motion": "F 87%; stretches Te–F"}, {"frequency_cm-1": 602, "symmetry": "B1", "area_percent_of_strongest": 3, "kinetic_energy_and_motion": "F 92%; stretches Te–F"}, {"frequency_cm-1": 618, "symmetry": "B3", "area_percent_of_strongest": 4, "kinetic_energy_and_motion": "F 86%; stretches Te–F"}, {"frequency_cm-1": 634, "symmetry": "A", "area_percent_of_strongest": 100, "kinetic_energy_and_motion": "F 88%; stretches Te–F"}, {"frequency_cm-1": 638, "symmetry": "B1", "area_percent_of_strongest": "<1", "kinetic_energy_and_motion": "F 88%; stretches Te–F"}, {"frequency_cm-1": 663, "symmetry": "B2", "area_percent_of_strongest": "<1", "kinetic_energy_and_motion": "F 87%; stretches Te–F"}, {"frequency_cm-1": 672, "symmetry": "B3", "area_percent_of_strongest": "<1", "kinetic_energy_and_motion": "F 86%; stretches Te–F"}], "optical_modes_by_where_symmetry_allows_them": {"Raman": "15A", "Raman and infrared": "14B1 + 14B2 + 14B3"}, "mean_electronic_permittivity": 2.7}, "ground_state": {"method": "r²SCAN+rVV10", "program": "dft", "energy_above_hull_meV_per_atom": 0, "magnetic_order": "none"}, "notes_on_the_results": {"notes": ["Its lines under 50 cm⁻¹ aren't counted among the strongest, in the shares or in the efficiencies. They lie close to the laser's own line, and their areas go nearly as the inverse square of an unsure frequency. As calculated, and in percent of the strongest line above 50 cm⁻¹, the area is 25 at 43 cm⁻¹.", "In the vibration at 634 cm⁻¹, with the largest move of an atom taken as 0.1 Å, the first-order changes of length include 0.00 to +0.11 Å for Te–F (1.87 to 2.09 Å long, and changing most at 1.87).", "For the three strongest lines above 50 cm⁻¹, the sites with at least 15% of the kinetic energy are: F3 (58%) and F4 (25%) in the A line at 634 cm⁻¹; F2 (30%), F1 (26%), F4 (24%) and Te (17%) in the A line at 113 cm⁻¹; F2 (83%) in the A line at 545 cm⁻¹. An element's sites are numbered in the structure's order.", "Polar modes are given at their transverse frequencies, with only the Raman area that is scattered within about 15 cm⁻¹ of those. Their longitudinal and oblique waves scatter at other frequencies, up to 680 cm⁻¹, and are left out of the lines, the total and the shares.", "A separate calculation of its harmonic spectrum, by frozen waves, found no imaginary mode at its own wavevectors.", "The remaining notes are on the crystal's structure and ground state.", "Its volume ends 12% smaller and its cell's a ends 9% shorter than in the measured structure from which it began. The calculation leaves out thermal and zero-point expansion."]}, "run_times": {"this_property": ["r²SCAN+rVV10 finite-difference Γ-point phonons with their ground state (20 atoms, 36 k-points): 4.7 min on 4 vCPUs (AMD EPYC).", "r²SCAN DFPT permittivity and Born charges with their ground state (20 atoms, 36 k-points, further k-points of its own for the field's response): 47 s on 4 vCPUs (Intel Xeon 6975P-C).", "r²SCAN DFPT Raman tensors and χ⁽²⁾ with their ground state (20 atoms, 24 k-points, further k-points of its own for the field's response): 5 s on one H100 GPU.", "Together these used 22 vCPU-minutes and 5 s of an H100."]}}